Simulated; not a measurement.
{"formula": "PdPt2Ag", "space_group": "P4/mmm", "property": "relaxed structure and formation energy", "method": {"name": "r²SCAN", "program": "our DFT code", "known_error": "On alloys and other crystals with few anions or none in our tests, it missed measured formation enthalpies by 0.05 eV per atom and volumes by 1.5% on average. Its competing phases and elements may have used any of our builds. Put on one zero, their energies agreed within 0.13 meV per atom in nine of ten, but about one magnetic run in fifty ended in another state."}, "notes": ["A learned potential took the relaxation's first steps, and DFT finished it. No distortion of lower symmetry was looked for, except any that an order of spins or orbitals brings, so the crystal may be unstable against one.", "The values with spin–orbit coupling rest on a further run, with no atom moved. All the others leave it out. In our tests on six compounds, our DFT code and VASP differed by 0.01 eV per atom on average in the coupling's effect on the formation energy.", "The hull is built from a list of measured and predicted phases of these elements, in the same method. Most of those were relaxed by a learned potential and then loosely by DFT, which in a few left the potential's cell as it was.", "In our tests the cohesive energies of 22 transition metals missed by 0.4 eV per atom on average, and a compound carries its elements' errors in proportion.", "The states at the Fermi level are averaged over about 0.1 eV.", "The formation energy is relative to fcc Pd (ferromagnetic in r²SCAN, unlike the real metal; the moments lower that metal by about 10 meV per Pd atom), fcc Pt and fcc Ag.", "Our list of phases has no other structure of this formula, so none was compared."], "values": {"formation_energy_eV_per_atom": -0.011, "energy_above_hull_meV_per_atom": 49, "cohesive_energy_eV_per_atom": 4.59, "band_gap_eV": 0.0, "states_at_fermi_level_per_eV_per_atom": 0.94, "unenhanced_sommerfeld_coefficient_mJ_per_K2_per_mol_of_atoms": 2.21, "density_g_per_cm3": 16.14, "volume_Å3_per_atom": 15.55, "magnetic_order": "none", "formation_energy_with_spin_orbit_eV_per_atom": -0.001, "band_gap_with_spin_orbit_eV": 0.0, "states_at_fermi_level_with_spin_orbit_per_eV_per_atom": 1.02, "dimensions_of_bonding": 3, "is_polar": false, "nearest_neighbours_Å": {"Pd–Ag": 2.77, "Pt–Pt": 2.77}, "neighbours": {"Pd": "4 Ag at 2.77 Å and 8 Pt at 2.82 Å [cuboctahedron]", "Pt": "4 Pt at 2.77 Å, 4 Pd at 2.82 Å and 4 Ag at 2.82 Å [cuboctahedron]", "Ag": "4 Pd at 2.77 Å and 8 Pt at 2.82 Å [cuboctahedron]"}, "shortest_distances_of_other_pairs_Å": {"Pd–Pd": 3.92, "Ag–Ag": 3.92}, "lowest_mixture_of_other_formulas": [{"formula": "PtAg", "space_group": "R-3m", "share_of_atoms": 0.4, "formation_energy_eV_per_atom": -0.082, "structure_is_from": "the Materials Project"}, {"formula": "Pd3Pt5", "space_group": "R-3m", "share_of_atoms": 0.4, "formation_energy_eV_per_atom": -0.036, "structure_is_from": "Alexandria"}, {"formula": "Pd2PtAg", "space_group": "Cmmm", "share_of_atoms": 0.2, "formation_energy_eV_per_atom": -0.066, "structure_is_from": "OQMD"}], "energy_above_that_mixture_meV_per_atom": 49}, "structure": {"cell": {"a": 3.923, "c": 4.042}, "sites": [["Pd", "1a", 0, 0, 0], ["Pt", "2e", 0, 0.5, 0.5], ["Ag", "1c", 0.5, 0.5, 0]], "relaxed_in": "r²SCAN", "before_relaxation": {"source": "a calculated one from the Alexandria database", "space_group": "P4/mmm", "cell": {"a": 3.943, "c": 4.121}, "sites": [["Pd", "1a", 0, 0, 0], ["Pt", "2e", 0, 0.5, 0.5], ["Ag", "1c", 0.5, 0.5, 0]]}}, "notes_on_the_results": {"notes": ["No lower state came from starting with parallel or opposed spins."]}, "run_times": {"relaxation_and_ground_state": ["The learned potential PET-MAD, first guess at the structure, which DFT may not use (4 atoms): 12 s on 4 vCPUs (AMD EPYC).", "Our DFT code, r²SCAN single point, 11 runs: from 4 s (4 atoms, 490 k-points, light settings) to 18 s (8 atoms, 250 k-points, spin-polarised, light settings) on 4 vCPUs (Intel Xeon), summing to 1.9 min.", "Our DFT code, r²SCAN relaxation (4 atoms, 588 k-points, 5 steps): 11 s on 4 vCPUs (Intel Xeon).", "Our DFT code, r²SCAN relaxation (4 atoms, 3,380 k-points, 6 steps): 13 s on 16 vCPUs (Intel Xeon).", "Our DFT code, r²SCAN single point with band energies (4 atoms, 686 k-points, bands at 307 k-points): 13 s on 4 vCPUs (Intel Xeon).", "Our DFT code, r²SCAN single point with density of states (4 atoms, 2,662 k-points): 25 s on 4 vCPUs (Intel Xeon).", "Our DFT code, r²SCAN+SOC single point with density of states (4 atoms, 2,662 k-points): 22 s on 16 vCPUs (Intel Xeon).", "Together these used 21 vCPU-minutes."]}}